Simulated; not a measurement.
{"formula": "BaTe", "space_group": "P6_3/mmc", "property": "electric field gradients and quadrupole couplings", "method": {"name": "r²SCAN+rVV10", "program": "dft", "known_error": "In our tests on 74 crystals, 83 quadrupole couplings of various elements lay typically 10% from the measured ones, and within 25% four times in five, though small ones can be far off."}, "notes": ["The gradients are for atoms at rest. Vzz is the tensor's principal value of largest size. A coupling is the size of eQVzz/h, for the isotope's tabulated quadrupole moment Q (Stone, IAEA, INDC(NDS)-0833, 2021).", "Spin–orbit coupling is left out, which can move the gradients at and beside Te. In our tests it moved some heavy elements' by next to nothing, and Bi's in Bi₂Se₃ by over half.", "The remaining notes are on the crystal's structure and ground state.", "The gap in r²SCAN+rVV10 is typically 20 to 30% too narrow, by our tests.", "With spin–orbit coupling a gap in r²SCAN+rVV10 is usually too narrow, so it needn't be nearer the real one than the gap without."], "values": {"sites": {"Ba": {"Vzz_1e21_V_per_m2": -1.16, "asymmetry": 0.0, "Vzz_axis": "along c", "isotope": "137Ba", "quadrupole_coupling_size_MHz": 6.61, "highest_NQR_line_MHz": 3.3}, "Te": {"Vzz_1e21_V_per_m2": 2.76, "asymmetry": 0.0}}}, "structure": {"cell": {"a": 4.859, "c": 8.538}, "sites": [["Ba", "2a", 0, 0, 0], ["Te", "2c", "1/3", "2/3", 0.25]], "relaxed_in": "r²SCAN+rVV10", "starting_structure": "a calculated one from the Alexandria database"}, "ground_state": {"method": "r²SCAN+rVV10", "program": "dft", "energy_above_hull_meV_per_atom": 81, "magnetic_order": "none"}, "notes_on_the_results": {"notes": ["The remaining notes are on the crystal's structure and ground state.", "The crystal lies 81 meV per atom above another structure of this formula, a measured one (COD 9008602) in space group Fm-3m."]}, "run_times": {"this_property": ["r²SCAN+rVV10 single point with electric field gradients (4 atoms, 320 k-points): 13 s on 4 vCPUs (Intel Xeon)."]}}